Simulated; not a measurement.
{"material": "amorphous SiO₂/largely crystalline HfO₂ with an oxide layer of 75% Mo and 25% Ti", "family": "dipole layers between amorphous silica and largely crystalline hafnia", "design": {"dopant": "Mo", "codopant": "Ti", "share": 25}, "added_cations_1e14_per_cm2": {"Mo": 5.44, "Ti": 1.81}, "method": "Learned potentials made this structure. NEP89 quenched the two films, and PET-MAD relaxed them, and then, with every mass set to 25 u, melted the middle of the stack at 5000 K, held it at 3200 K for 4.5 ps, cooled it to 1400 K in 9 ps and then to 100 K, and relaxed it. r²SCAN at 500 eV (PAW, Γ point, dipole correction) then relaxed it for up to 12 steps, towards 0.12 eV/Å. Atoms tagged 0 stayed where the potentials put them, and those tagged 2 moved as one body. The undoped stacks' and crystalline oxides' values were calculated beforehand in the DFT code, with the same PAW files. A threshold shift is the vacuum step of a blank, which is the same stack with a layer of HfO₂, less this stack's.", "check_against_measurements": "This method missed its check: for six elements, differences between mean shifts were 0.32 V off, where 0.25 was allowed and predicting no change gives 0.44. That supports a large change's direction, and not its size. The other quantities are unchecked. No measured shift was compared for Mo. Measured with Ti alone, in other stacks: about +0.25 V for 1 nm of its oxide (Maeng et al., Applied Physics Letters 96, 082905, 2010).", "limits": "There is no silicon channel, gate metal or fixed charge, and the layer was put at the interface by hand. The potentials have no explicit long-range electrostatics. PET-MAD's energies favour large dipoles more than r²SCAN's do, so it probably exaggerates differences between layers. The slab's free faces can set its gap. The melt's height is fixed by an assumed volume for each oxide, which the added thickness mostly repeats.", "note": "This is one small glass. Its step scatters from glass to glass by 0.6 to 1.2 V, depending on the layer, so only the mean of many is a prediction. A state's shares are as the DFT code divides it among the atoms, and another division would give other shares.", "zero_of_the_shifts": "The blank only adds HfO₂ to HfO₂, which should shift nothing, yet its vacuum step lies 0.26 ± 0.05 V from that of the stack with no layer, for an unknown cause. So the zero of these shifts is unsure by about that much, and those from the blank were mostly more negative than the measured ones.", "threshold_shift_of_all_cells_V": {"mean": -0.298, "standard_error": 0.073, "cells": 119, "mean_from_the_stack_with_no_layer": -0.015}, "r2SCAN": {"vacuum_step_hafnia_less_silica_eV": -0.665, "slab_gap_eV": 1.808, "highest_filled_state_shares": {"O": 0.92, "Si": 0.0, "Hf": 0.07, "Mo": 0.0, "Ti": 0.0}, "lowest_empty_state_shares": {"O": 0.34, "Si": 0.0, "Hf": 0.02, "Mo": 0.54, "Ti": 0.11}, "threshold_shift_V": -0.731, "largest_force_left_eV_per_angstrom": 0.744, "dopants": {"Mo": {"effective_coordination_number": 3.9, "oxygen_bond_angstrom": 1.781, "share_of_its_oxygens_on_Si": 0.17, "share_of_its_oxygens_on_Hf": 0.33}, "Ti": {"effective_coordination_number": 5.21, "oxygen_bond_angstrom": 1.942, "share_of_its_oxygens_on_Si": 0.0, "share_of_its_oxygens_on_Hf": 0.82}}, "Si_O_Si_bridges": 46, "oxygens_on_one_Si": 4, "O_O_bonds": 0}, "structure_from_the_learned_potentials": {"cell_angstrom": [10.5, 10.5, 30.0], "elements": "O O Si O Si O O O O O Si Si O O O O O O O Si O O Si O O O O O Si O O O O Si O Si O Si O O Si O O O Si O O O Si O Si Si Si Si Si O O O O O O O O O Si Si Si Si O Si O Si O O O Hf O O O O O O O Hf Hf O O O O O Hf Hf O O O O O O Hf Hf O O Hf O Hf O O Hf Hf O Hf Hf O O Hf O Hf O O Hf O O O O O O Hf O Hf O O Hf O O O Hf O Hf Hf O O Hf Hf O O O O O O O O Mo Mo O O O Mo Ti Mo O Ti O O O O O O O O O O O Mo Mo", "tags": "111011001000011111000100110010101011101010011011010000000011000001111111212212121112222111212211112111111221122112221222212122221122111211222112111111111111111111111111111111", "positions_angstrom": [[2.516, 3.27, 11.427], [10.395, 4.043, 9.346], [2.045, 0.466, 9.304], [2.556, 7.418, 8.547], [1.468, 2.062, 11.529], [6.508, 3.295, 12.554], [2.048, 0.667, 7.72], [3.734, 3.728, 5.786], [1.4, 9.544, 9.715], [0.396, 8.59, 7.502], [4.088, 7.032, 8.196], [5.14, 9.681, 6.667], [4.251, 5.845, 7.109], [2.212, 0.775, 12.248], [4.642, 9.62, 12.007], [4.7, 4.863, 13.93], [0.339, 7.134, 9.753], [1.819, 5.831, 11.575], [7.866, 5.01, 7.397], [4.957, 4.532, 6.47], [5.914, 10.472, 7.869], [8.179, 0.102, 9.199], [1.022, 4.642, 8.36], [4.654, 8.32, 7.406], [6.335, 1.881, 10.185], [6.432, 9.092, 10.161], [7.579, 8.41, 7.698], [7.849, 2.363, 8.136], [9.834, 3.684, 10.845], [9.134, 9.117, 5.625], [0.15, 2.854, 12.011], [1.551, 3.405, 7.448], [6.85, 4.586, 9.669], [1.189, 8.236, 8.85], [6.843, 0.527, 12.208], [0.322, 6.43, 11.234], [7.28, 8.578, 12.622], [7.139, 3.821, 8.216], [4.345, 4.73, 10.835], [9.204, 5.132, 5.254], [2.743, 4.722, 10.803], [6.347, 9.361, 5.592], [3.873, 10.435, 5.994], [2.333, 4.948, 9.254], [6.287, 9.546, 11.737], [7.524, 7.031, 5.511], [6.268, 5.859, 11.862], [1.131, 1.585, 10.005], [2.306, 0.413, 6.136], [4.552, 1.717, 12.132], [7.704, 5.474, 5.848], [7.001, 9.549, 8.692], [0.225, 5.644, 5.642], [2.143, 3.384, 5.906], [7.676, 8.526, 6.072], [5.615, 3.677, 7.687], [6.231, 4.824, 5.442], [2.024, 1.841, 5.403], [5.102, 6.697, 9.435], [8.699, 2.564, 10.579], [0.423, 7.21, 5.186], [0.58, 5.734, 7.235], [1.295, 9.807, 5.47], [1.266, 4.502, 5.077], [0.193, 8.676, 5.91], [5.69, 5.493, 10.368], [6.118, 4.788, 13.084], [7.834, 1.633, 9.578], [10.423, 7.609, 12.255], [6.105, 1.928, 11.798], [3.515, 0.453, 10.007], [3.714, 0.434, 11.636], [9.294, 6.95, 23.088], [5.828, 6.023, 19.389], [7.545, 9.702, 24.862], [5.797, 8.413, 24.482], [2.323, 2.368, 19.364], [2.299, 4.43, 22.898], [4.184, 8.185, 20.45], [4.048, 2.02, 24.921], [2.147, 5.62, 14.7], [7.515, 3.04, 21.093], [7.637, 5.578, 21.158], [9.301, 3.171, 24.486], [0.546, 0.586, 23.388], [5.802, 4.421, 22.902], [0.55, 2.02, 24.915], [0.55, 3.062, 17.438], [0.678, 0.276, 20.954], [6.289, 9.724, 15.952], [9.295, 8.414, 24.481], [9.362, 9.421, 20.761], [4.042, 9.704, 24.856], [7.546, 7.262, 24.909], [4.062, 0.215, 21.302], [0.715, 1.636, 14.917], [3.94, 5.625, 21.269], [0.664, 8.241, 21.173], [7.546, 5.831, 23.382], [7.472, 1.576, 19.726], [1.888, 5.615, 19.35], [10.475, 5.828, 16.875], [5.822, 9.362, 20.802], [0.428, 5.621, 21.33], [2.423, 9.344, 20.734], [4.044, 7.264, 24.908], [4.046, 4.459, 24.854], [2.404, 4.079, 20.692], [0.35, 1.657, 19.345], [0.542, 9.705, 24.853], [4.045, 5.833, 23.382], [3.803, 6.401, 19.161], [9.072, 2.903, 19.033], [7.55, 2.018, 24.923], [4.047, 0.586, 23.394], [0.548, 4.46, 24.85], [2.338, 9.42, 17.426], [5.8, 9.672, 22.904], [2.297, 6.952, 23.084], [5.801, 3.168, 24.489], [2.299, 1.7, 23.1], [7.537, 8.28, 20.89], [5.796, 6.946, 23.092], [5.743, 4.044, 16.352], [2.294, 9.676, 22.898], [9.299, 4.425, 22.899], [2.299, 3.172, 24.484], [5.8, 1.697, 23.107], [4.164, 1.591, 19.721], [1.158, 8.396, 16.146], [9.297, 1.7, 23.102], [7.548, 0.583, 23.395], [9.547, 5.419, 19.287], [8.757, 8.145, 16.744], [9.608, 9.436, 14.416], [2.295, 8.416, 24.478], [8.55, 3.743, 16.202], [5.62, 4.298, 20.649], [0.546, 5.835, 23.376], [7.551, 4.458, 24.857], [9.29, 9.675, 22.902], [9.251, 4.142, 20.866], [7.762, 6.749, 19.472], [0.547, 7.264, 24.904], [7.557, 0.291, 21.309], [4.107, 2.915, 21.254], [9.491, 10.136, 11.841], [7.266, 5.125, 14.2], [1.952, 8.065, 19.009], [6.266, 6.817, 15.94], [0.879, 0.535, 17.591], [5.95, 8.345, 16.851], [1.616, 1.792, 16.306], [2.845, 3.245, 15.902], [2.965, 10.42, 19.085], [3.692, 5.809, 16.893], [7.15, 4.928, 16.045], [9.68, 4.319, 17.617], [3.472, 4.893, 15.416], [9.165, 0.359, 19.335], [0.535, 6.852, 19.903], [4.163, 8.377, 17.304], [9.706, 5.222, 11.404], [5.848, 2.736, 19.225], [9.479, 6.813, 14.483], [7.818, 5.634, 17.601], [0.473, 3.074, 20.849], [9.527, 7.912, 19.356], [2.935, 0.538, 16.211], [3.966, 4.389, 19.245], [6.712, 8.353, 18.472], [5.84, 0.265, 19.376], [10.089, 7.414, 15.972], [9.17, 8.853, 12.87]]}, "structure_after_r2SCAN": {"cell_angstrom": [10.5, 10.5, 30.0], "elements": "O O Si O Si O O O O O Si Si O O O O O O O Si O O Si O O O O O Si O O O O Si O Si O Si O O Si O O O Si O O O Si O Si Si Si Si Si O O O O O O O O O Si Si Si Si O Si O Si O O O Hf O O O O O O O Hf Hf O O O O O Hf Hf O O O O O O Hf Hf O O Hf O Hf O O Hf Hf O Hf Hf O O Hf O Hf O O Hf O O O O O O Hf O Hf O O Hf O O O Hf O Hf Hf O O Hf Hf O O O O O O O O Mo Mo O O O Mo Ti Mo O Ti O O O O O O O O O O O Mo Mo", "tags": "111011001000011111000100110010101011101010011011010000000011000001111111212212121112222111212211112111111221122112221222212122221122111211222112111111111111111111111111111111", "positions_angstrom": [[2.554, 3.286, 11.385], [10.394, 4.021, 9.323], [2.078, 0.474, 9.305], [2.556, 7.418, 8.547], [1.5, 2.083, 11.516], [6.703, 3.312, 12.488], [2.048, 0.667, 7.72], [3.734, 3.728, 5.786], [1.462, 9.538, 9.711], [0.396, 8.59, 7.502], [4.088, 7.032, 8.196], [5.14, 9.681, 6.667], [4.251, 5.845, 7.109], [2.269, 0.822, 12.243], [4.668, 9.688, 12.012], [5.262, 4.96, 14.019], [0.321, 7.176, 9.792], [1.758, 5.825, 11.596], [7.866, 5.01, 7.397], [4.957, 4.532, 6.47], [5.914, 10.472, 7.869], [8.197, 0.086, 9.181], [1.022, 4.642, 8.36], [4.654, 8.32, 7.406], [6.356, 1.86, 10.167], [6.433, 9.106, 10.16], [7.579, 8.41, 7.698], [7.849, 2.363, 8.136], [9.842, 3.655, 10.822], [9.134, 9.117, 5.625], [0.182, 2.87, 11.996], [1.551, 3.405, 7.448], [6.83, 4.562, 9.668], [1.189, 8.236, 8.85], [6.898, 0.548, 12.196], [0.263, 6.409, 11.242], [7.263, 8.607, 12.614], [7.139, 3.821, 8.216], [4.336, 4.868, 10.917], [9.204, 5.132, 5.254], [2.741, 4.767, 10.822], [6.347, 9.361, 5.592], [3.873, 10.435, 5.994], [2.322, 4.968, 9.266], [6.297, 9.584, 11.728], [7.524, 7.031, 5.511], [6.43, 5.895, 11.793], [1.147, 1.582, 10.004], [2.306, 0.413, 6.136], [4.629, 1.785, 12.136], [7.704, 5.474, 5.848], [7.001, 9.549, 8.692], [0.225, 5.644, 5.642], [2.143, 3.384, 5.906], [7.676, 8.526, 6.072], [5.615, 3.677, 7.687], [6.231, 4.824, 5.442], [2.024, 1.841, 5.403], [5.131, 6.705, 9.412], [8.734, 2.515, 10.565], [0.423, 7.21, 5.186], [0.58, 5.734, 7.235], [1.295, 9.807, 5.47], [1.266, 4.502, 5.077], [0.193, 8.676, 5.91], [5.712, 5.518, 10.375], [6.564, 4.842, 13.028], [7.852, 1.614, 9.561], [10.265, 7.483, 12.338], [6.185, 1.96, 11.786], [3.552, 0.52, 10.002], [3.768, 0.513, 11.63], [10.124, 6.637, 23.061], [6.68, 5.626, 19.381], [8.374, 9.389, 24.834], [6.627, 8.1, 24.455], [3.123, 2.109, 19.324], [3.128, 4.117, 22.871], [4.985, 7.894, 20.406], [4.878, 1.707, 24.893], [2.832, 5.599, 15.072], [8.351, 2.709, 21.073], [8.439, 5.269, 21.167], [10.13, 2.858, 24.459], [1.376, 0.273, 23.36], [6.632, 4.108, 22.874], [1.38, 1.707, 24.888], [1.39, 3.013, 17.428], [1.505, -0.012, 20.904], [7.359, 9.837, 16.247], [10.125, 8.101, 24.453], [10.174, 9.142, 20.744], [4.871, 9.391, 24.829], [8.375, 6.949, 24.881], [4.88, -0.084, 21.252], [1.611, 1.726, 14.915], [4.794, 5.303, 21.26], [1.516, 7.944, 21.121], [8.376, 5.518, 23.355], [8.293, 1.287, 19.674], [2.754, 5.374, 19.374], [11.398, 5.815, 17.232], [6.628, 9.09, 20.759], [1.237, 5.332, 21.284], [3.24, 9.071, 20.67], [4.873, 6.951, 24.881], [4.876, 4.146, 24.826], [3.218, 3.787, 20.687], [1.154, 1.391, 19.334], [1.372, 9.392, 24.825], [4.874, 5.52, 23.355], [4.676, 6.075, 19.212], [9.875, 2.656, 18.936], [8.38, 1.705, 24.896], [4.876, 0.273, 23.367], [1.378, 4.148, 24.822], [3.116, 9.283, 17.346], [6.63, 9.359, 22.876], [3.127, 6.639, 23.057], [6.63, 2.855, 24.461], [3.129, 1.387, 23.072], [8.335, 7.989, 20.887], [6.626, 6.633, 23.064], [6.771, 4.2, 16.144], [3.123, 9.363, 22.871], [10.128, 4.112, 22.871], [3.129, 2.859, 24.457], [6.629, 1.384, 23.079], [4.977, 1.334, 19.683], [1.841, 8.32, 16.071], [10.127, 1.387, 23.075], [8.378, 0.27, 23.368], [10.269, 5.149, 19.315], [9.664, 8.227, 16.977], [9.643, 9.313, 14.379], [3.125, 8.103, 24.45], [9.541, 3.842, 15.988], [6.458, 3.963, 20.665], [1.375, 5.522, 23.349], [8.38, 4.145, 24.829], [10.12, 9.362, 22.874], [10.048, 3.849, 20.857], [8.529, 6.478, 19.491], [1.376, 6.952, 24.877], [8.376, -0.012, 21.261], [4.915, 2.601, 21.247], [9.601, 10.171, 11.848], [7.872, 5.155, 13.92], [2.732, 7.885, 18.885], [7.269, 6.976, 15.772], [1.665, 0.43, 17.521], [6.783, 8.358, 16.826], [2.467, 1.761, 16.344], [3.786, 3.211, 16.078], [3.78, 10.183, 19.025], [4.683, 5.816, 17.043], [8.176, 5.077, 15.797], [10.454, 4.193, 17.607], [4.252, 4.893, 15.602], [9.995, 0.084, 19.318], [1.35, 6.578, 19.848], [4.961, 8.492, 16.888], [9.66, 5.19, 11.35], [6.672, 2.459, 19.209], [9.997, 6.464, 14.932], [8.713, 5.642, 17.486], [1.271, 2.788, 20.82], [10.309, 7.633, 19.384], [3.736, 0.486, 16.195], [4.774, 4.06, 19.246], [7.286, 8.015, 18.527], [6.66, -0.01, 19.335], [10.854, 7.272, 16.224], [9.154, 8.885, 12.831]]}, "run_times": ["melt and quench of 2 cells with the learned potential PET-MAD, 64 runs (174 atoms): 2,381 to 6,620 s each on 4 vCPUs (AMD EPYC, Intel Xeon).", "r²SCAN relaxation, 127 runs (174 atoms): 99 to 1,526 s each on 16 vCPUs (AMD EPYC, Intel Xeon).", "HSE06 single point, 4 runs (174 atoms): 614 to 946 s each on 16 vCPUs (AMD EPYC, Intel Xeon)."]}